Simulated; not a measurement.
{"formula": "ZnIn2TeS3", "space_group": "P2/m", "property": "lattice thermal conductivity", "of": {"temperature_K": 300}, "method": {"name": "the phonons' Boltzmann equation with three-phonon, four-phonon and isotope scattering, and wave-like tunnelling between branches, on forces from r²SCAN+rVV10", "program": "The DFT code, phono3py 4.13 and FourPhonon 1.3, with our own scripts for the force constants", "known_error": "In our test of r²SCAN+rVV10 near 300 K on 14 crystals of layers or chains, and none of molecules, it was typically a factor of 1.4 from the measured value, and mostly too high."}, "notes": ["Te and S are ordered here on sites with like surroundings, over which a real sample may mix them at random. The conductivity is the ordered model's. Scattering by disorder is left out, so the disordered alloy's may be several times lower, above all where it mixes unlike masses.", "The conductivity is a mean over directions, for the perfect lattice as it is at 0 K, whether or not that survives to this temperature.", "The force constants were fitted to the forces in 100 randomly displaced supercells, with Born charges found by perturbation theory with r²SCAN.", "Across weak bonds the value is the least sure: in three layered crystals, other random supercells moved it by 11 to 24%, and the ratio of the best direction to the worst by up to 37%.", "The strongest bonds set the cubic forces' share, which says little of a loosely held atom.", "The carriers' medians are weighted by the heat that each mode carries, and that of the free path needn't be the product of the other two. These medians follow whichever modes still carry the heat, so more scattering can raise them.", "The carriers' speed along a direction is only its part that way, and the figures that name no direction are of the mean.", "Branches are counted from the lowest at each wavevector.", "The phonons' mesh has 585 wavevectors, and a listed mode's share of the heat is that of all its equivalent wavevectors together. The modes nearest Γ also stand for the longer waves that the mesh misses, so their shares, and those of the lowest frequencies, depend on the mesh.", "Tunnelling between branches is in the conductivity, and is left out of the shares of the heat and of the medians.", "An element's sites are numbered in the order in which the structure lists them.", "Wavevectors q are in the reciprocal axes of the conventional cell.", "The values leave out spin–orbit coupling.", "The remaining notes are on the crystal's structure and ground state.", "The gap in r²SCAN+rVV10 is typically 20 to 30% too narrow, by our tests.", "With spin–orbit coupling a gap in r²SCAN+rVV10 is usually too narrow, so it needn't be nearer the real one than the gap without."], "caution": "The crystal's structure or ground state is in some doubt; see the notes after the results.", "structure": {"cell": {"a": 6.845, "b": 4.012, "c": 13.492, "beta": 106.49}, "sites": [["Zn", "2m", 0.1824, 0, 0.7156], ["In", "1a", 0, 0, 0], ["In", "1e", 0.5, 0.5, 0], ["In", "2n", 0.3492, 0.5, 0.3003], ["Te", "2m", 0.2031, 0, 0.3965], ["S", "2m", 0.2736, 0, 0.898], ["S", "2n", 0.2227, 0.5, 0.1046], ["S", "2n", 0.2825, 0.5, 0.6571]], "relaxed_in": "r²SCAN+rVV10", "starting_structure": "a calculated one, made by putting other elements into a structure from the Materials Project or the Crystallography Open Database and relaxing it with the learned potential PET-OMat"}, "values": {"conductivity_W_per_m_K": 4.2, "conductivity_by_axis_W_per_m_K": {"a": 5.2, "b": 6.2, "c": 1.6}, "principal_conductivities_W_per_m_K": [1.2, 5.2, 6.2], "isotopically_pure_conductivity_W_per_m_K": 4.2, "conductivity_in_100_nm_grains_W_per_m_K": 2.4, "conductivity_by_axis_within_one_100_nm_grain_W_per_m_K": {"a": 2.9, "b": 3.8, "c": 0.7}, "frequency_below_which_heat_is_carried_in_100_nm_grains_cm-1": {"50%": 44, "90%": 95}, "percent_of_heat_by_the_lowest_three_branches_in_100_nm_grains": 49, "lattice_thermal_diffusivity_mm2_per_s": 2.7, "isochoric_heat_capacity_MJ_per_m3_K": 1.52, "heat_carriers": {"median_free_path_nm": 70, "median_speed_km_per_s": 1.8, "median_lifetime_ps": 35, "percent_of_heat_capacity_that_carries_half_the_heat": 1.0}, "heat_carriers_along_the_best_direction": {"median_speed_km_per_s": 1.5, "median_lifetime_ps": 30, "percent_of_heat_capacity_that_carries_half_the_heat": 0.9}, "heat_carriers_along_the_worst_direction": {"median_speed_km_per_s": 1.3, "median_lifetime_ps": 84, "percent_of_heat_capacity_that_carries_half_the_heat": 0.07}, "frequency_below_which_heat_is_carried_cm-1": {"50%": 35, "90%": 74}, "percent_of_heat_by_frequency_cm-1": {"0 to 20": 20, "20 to 40": 39, "40 to 60": 26, "60 to 80": 6, "80 to 100": 4, "100 to 120": 1, "over 120": 4}, "percent_of_heat_by_branch": {"1": 18, "2": 26, "3": 17, "4": 12, "5": 7, "6": 4, "7 to 42": 16}, "modes_that_carry_the_most_heat": [{"branch": 3, "at": "q = (1/9, 0, −1/9)", "equivalent_wavevectors": 2, "frequency_cm-1": 22, "speed_km_per_s": 4.0, "lifetime_ps": 110, "percent_of_heat": 3.1}, {"branch": 4, "at": "q = (1/9, 1/13, 4/45)", "equivalent_wavevectors": 4, "frequency_cm-1": 35, "speed_km_per_s": 3.6, "lifetime_ps": 43, "percent_of_heat": 1.8}, {"branch": 2, "at": "q = (0, 1/13, 1/5)", "equivalent_wavevectors": 4, "frequency_cm-1": 17, "speed_km_per_s": 2.5, "lifetime_ps": 85, "percent_of_heat": 1.8}, {"branch": 2, "at": "q = (0, 0, 1/5)", "equivalent_wavevectors": 2, "frequency_cm-1": 9, "speed_km_per_s": 1.8, "lifetime_ps": 320, "percent_of_heat": 1.7}, {"branch": 2, "at": "q = (0, 1/13, 0)", "equivalent_wavevectors": 2, "frequency_cm-1": 16, "speed_km_per_s": 2.6, "lifetime_ps": 110, "percent_of_heat": 1.6}, {"branch": 4, "at": "q = (1/9, 1/13, −1/9)", "equivalent_wavevectors": 4, "frequency_cm-1": 36, "speed_km_per_s": 3.4, "lifetime_ps": 40, "percent_of_heat": 1.5}, {"branch": 3, "at": "q = (1/9, 0, 4/45)", "equivalent_wavevectors": 2, "frequency_cm-1": 24, "speed_km_per_s": 3.8, "lifetime_ps": 57, "percent_of_heat": 1.4}, {"branch": 3, "at": "q = (0, 1/13, 0)", "equivalent_wavevectors": 2, "frequency_cm-1": 27, "speed_km_per_s": 3.5, "lifetime_ps": 47, "percent_of_heat": 1.3}], "heat_capacity_weighted_anharmonic_linewidth_percent_of_frequency": 2.1, "cubic_forces_at_classical_thermal_displacements_percent_of_harmonic": 20, "four_phonon_percent_of_heat_carrying_phonons_scattering": 9, "tunnelling_percent_of_conductivity": 3}, "ground_state": {"method": "r²SCAN+rVV10", "program": "dft", "energy_above_hull_meV_per_atom": 44, "magnetic_order": "none"}, "notes_on_the_results": {"notes": ["The direction of the lowest principal value lies 2° from the normal to a and b.", "The conductivity would be 11% higher without four-phonon scattering, and 4% lower in the relaxation-time approximation.", "Our own correction for the longest sound waves, which phono3py's mesh samples poorly, gives 11% of the conductivity.", "The grains' walls are taken to scatter every phonon. The conductivity in grains includes 0.13 W/(m K) of tunnelling, which was calculated again with the walls' scattering added to the modes' widths. The values by axis within one grain include tunnelling.", "Tunnelling isn't calculated again for the mean values without four-phonon scattering and with one isotope of each element, but is held at 0.13 W/(m K).", "By the fitted force constants, the lowest optical mode at Γ is 29 cm⁻¹, moving the atoms mostly along a, with 36% of its kinetic energy on Te, 36% on In (36% on In3) and 18% on Zn; and the lowest mode of the waves that double the cell, at q = (0, 0, 1/2), is 9 cm⁻¹, moving the atoms mostly along a, with 50% of its kinetic energy on In (20% on In3 and 15% on In2), 20% on S, 20% on Te and 11% on Zn. Under 40 cm⁻¹ the fit can be off by tens of cm⁻¹, and can hide a weak instability. A mode can be low because its atoms are heavy, so these shares needn't show which atom is held most loosely.", "A separate calculation of its harmonic spectrum, by frozen waves, found no imaginary mode at its own wavevectors.", "The remaining notes are on the crystal's structure and ground state.", "The crystal's relaxation moved far from the starting structure."]}, "run_times": {"this_property": ["Drawing of randomly displaced supercells: 2 s on 4 vCPUs (AMD EPYC).", "r²SCAN+rVV10 single point, 81 runs: from 19 s (42 atoms, 2×2×2 k-mesh) to 2.0 min (70 atoms, 2×2×2 k-mesh) on 4 vCPUs, summing to 59 min.", "r²SCAN+rVV10 single point, 16 runs: from 6 s (56 atoms, 4 k-points) to 40 s (70 atoms, 16 k-points) on 16 vCPUs, summing to 4.4 min.", "r²SCAN+rVV10 single point, 7 runs: from 3 s (56 atoms, 2×2×2 k-mesh) to 4 s (70 atoms, 16 k-points) on one H100 GPU, summing to 22 s.", "r²SCAN DFPT permittivity and Born charges with their ground state (14 atoms, 64 k-points, 216-point k-mesh for the density and further k-points of its own for the field's response): 4.2 min on 16 vCPUs (Intel Xeon).", "phono3py and FourPhonon, phonon Boltzmann transport with three-phonon scattering and randomly sampled four-phonon processes, after a fit of force constants to given forces (14 atoms, 585 three-phonon q-points): 5.7 min on 16 vCPUs (Intel Xeon).", "Together these used 7.7 vCPU-hours and 22 s of an H100."]}}